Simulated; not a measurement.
{"formula": "BaAu2SiS4", "space_group": "I222", "property": "phonon spectrum", "method": {"name": "harmonic phonons by finite displacements in r²SCAN+rVV10", "program": "The DFT code for the forces and phonopy 4.13 for the dynamical matrices, with our own scripts for the force constants, their interpolation and the sums", "known_error": "In our tests of r²SCAN on insulators without moments, the highest optical frequency at Γ, without any longitudinal shift, was typically 1.3% from the measured one (91 crystals) and the entropy at 298 K 1.2% (62), with nine in ten within about 6 and 4%, but one soft polar mode was 30% too low. Those tests had phonopy's usual interpolation, and not this one, which hasn't been tested against measurement. It's least sure for the softest sound waves, which it can make too stiff or too soft, and so for the displacements, above all in layers, chains or molecules."}, "notes": ["The force constants are from frozen waves at 5 distinct wavevectors, on a superlattice that is at least 12 Å across.", "The LO–TO splitting is from Born charges and ε∞ found by perturbation theory with r²SCAN.", "The optical frequencies at Γ are without the shift of the longitudinal modes.", "The sums over the modes are given whether or not the crystal survives to each temperature, and leave out anharmonicity and thermal expansion.", "An instability between the calculated wavevectors could be missed, as could a weak one to a uniform strain.", "The Debye temperature is that of a Debye spectrum with the same mean frequency, and can lie far from the usual one, which rests on the sound waves.", "Wavevectors q are in the reciprocal axes of the conventional cell.", "The values leave out spin–orbit coupling.", "The remaining notes are on the crystal's structure and ground state.", "The gap in r²SCAN+rVV10 is typically 20 to 30% too narrow, by our tests."], "values": {"has_imaginary_modes": false, "highest_frequency_cm-1": 521, "optical_frequencies_at_gamma_cm-1": [38, 41, 53, 70, 76, 90, 113, 142, 152, 169, 201, 210, 243, 309, 317, 322, 340, 375, 478, 498, 507], "highest_longitudinal_frequency_at_gamma_cm-1": 520, "frequencies_at_zone_boundary_cm-1": {"q = (1/2, 1/2, 0)": [16, 32, 45, 48, 53, 64, 71, 76, 85, 110, 136, 143, 176, 201, 211, 246, 310, 322, 329, 332, 376, 493, 502, 521], "q = (0, 0, 1)": [27, 39, 47, 50, 56, 61, 79, 83, 90, 132, 144, 148, 171, 210, 217, 236, 289, 328, 333, 333, 376, 478, 516, 518], "q = (0, 1/2, 1/2)": [29, 31, 43, 46, 49, 54, 76, 91, 95, 117, 143, 150, 171, 202, 214, 244, 299, 321, 329, 337, 376, 482, 503, 519], "q = (1/2, 0, 1/2)": [31, 41, 47, 51, 55, 59, 73, 85, 88, 106, 120, 146, 179, 197, 210, 251, 310, 323, 325, 334, 377, 490, 506, 521]}, "dispersion_cm-1": {"(ζ, 0, 0)": {"ζ = 0": [0, 0, 0, 41, 45, 54, 70, 76, 90, 113, 142, 158, 169, 201, 210, 243, 309, 317, 329, 340, 375, 498, 507, 509], "ζ = 1/4*": [19, 23, 41, 45, 53, 58, 64, 73, 89, 108, 137, 153, 174, 196, 210, 244, 311, 318, 331, 336, 377, 498, 506, 513], "ζ = 1/2*": [19, 42, 48, 50, 53, 56, 71, 73, 86, 107, 137, 144, 179, 199, 209, 245, 309, 320, 329, 334, 378, 497, 502, 520], "ζ = 3/4*": [33, 39, 48, 54, 56, 60, 63, 78, 90, 122, 142, 144, 176, 204, 215, 241, 296, 325, 331, 334, 376, 485, 511, 519], "ζ = 1": [27, 39, 47, 50, 56, 61, 79, 83, 90, 132, 144, 148, 171, 210, 217, 236, 289, 328, 333, 333, 376, 478, 516, 518]}, "(0, ζ, 0)": {"ζ = 0": [0, 0, 0, 38, 50, 53, 70, 78, 90, 130, 142, 152, 171, 201, 210, 243, 309, 317, 322, 343, 375, 478, 498, 520], "ζ = 1/4*": [14, 19, 28, 39, 53, 54, 72, 77, 90, 130, 142, 152, 170, 203, 211, 241, 305, 319, 325, 341, 376, 479, 499, 520], "ζ = 1/2*": [24, 34, 41, 45, 53, 62, 75, 76, 90, 129, 142, 152, 170, 205, 213, 239, 297, 325, 327, 337, 376, 480, 505, 518], "ζ = 3/4*": [27, 38, 45, 49, 55, 63, 77, 80, 91, 131, 143, 150, 170, 208, 216, 237, 291, 327, 330, 335, 376, 479, 514, 516], "ζ = 1": [27, 39, 47, 50, 56, 61, 79, 83, 90, 132, 144, 148, 171, 210, 217, 236, 289, 328, 333, 333, 376, 478, 516, 518]}, "(0, 0, ζ)": {"ζ = 0": [0, 0, 0, 38, 41, 53, 74, 76, 90, 113, 152, 157, 169, 201, 210, 252, 311, 317, 322, 340, 375, 478, 507, 520], "ζ = 1/4*": [12, 17, 28, 41, 44, 53, 76, 78, 91, 116, 148, 152, 169, 204, 211, 251, 305, 323, 323, 339, 376, 479, 509, 518], "ζ = 1/2*": [21, 34, 41, 47, 51, 52, 77, 89, 91, 123, 136, 150, 170, 206, 213, 247, 297, 324, 328, 337, 376, 479, 512, 517], "ζ = 3/4*": [25, 41, 44, 50, 54, 59, 78, 87, 90, 129, 142, 146, 170, 208, 216, 240, 291, 326, 332, 334, 376, 479, 515, 517], "ζ = 1": [27, 39, 47, 50, 56, 61, 79, 83, 90, 132, 144, 148, 171, 210, 217, 236, 289, 328, 333, 333, 376, 478, 516, 518]}}, "density_of_states": {"bin_width_cm-1": 40, "percent_of_modes": [8, 23, 10, 9, 6, 6, 4, 5, 12, 4, 0, 0, 11, 1]}, "mean_frequency_cm-1": 205, "mean_frequency_by_element_cm-1": {"Ba": 69, "Au": 75, "Si": 381, "S": 260}, "debye_temperature_of_the_mean_frequency_K": 393, "widest_gap_cm-1": 100, "branch_groups": [{"branches": 9, "range_cm-1": [0, 95], "kinetic_energy_percent": {"Au": 61, "Ba": 30}}, {"branches": 3, "range_cm-1": [106, 158], "kinetic_energy_percent": {"S": 72, "Si": 15}}, {"branches": 1, "range_cm-1": [169, 179], "kinetic_energy_percent": {"S": 88}}, {"branches": 2, "range_cm-1": [195, 217], "kinetic_energy_percent": {"S": 80, "Si": 15}}, {"branches": 1, "range_cm-1": [236, 252], "kinetic_energy_percent": {"S": 86, "Si": 13}}, {"branches": 4, "range_cm-1": [289, 343], "kinetic_energy_percent": {"S": 91}}, {"branches": 1, "range_cm-1": [375, 378], "kinetic_energy_percent": {"S": 99}}, {"branches": 3, "range_cm-1": [478, 521], "kinetic_energy_percent": {"Si": 63, "S": 36}}], "zero_point_energy_meV_per_atom": 38.1, "vibrational_free_energy_meV_per_atom": {"50 K": 37, "100 K": 31, "200 K": 9, "298 K": -23, "600 K": -162, "1000 K": -405}, "vibrational_entropy_J_per_K_mol_atoms": {"50 K": 7.0, "100 K": 15.0, "200 K": 26.9, "298 K": 35.4, "600 K": 51.8, "1000 K": 64.3}, "isochoric_heat_capacity_J_per_K_mol_atoms": {"50 K": 9.0, "100 K": 14.3, "200 K": 20.0, "298 K": 22.3, "600 K": 24.2, "1000 K": 24.7}, "isochoric_specific_heat_at_298_K_J_per_g_K": 0.259, "mean_on_site_force_constant_N_per_m": {"Ba": 48, "Au": 116, "Si": 286, "S": 155}, "rms_displacement_along_one_axis_at_298_K_Å": {"Ba": 0.143, "Au": 0.133, "Si": 0.11, "S": 0.126}, "rms_displacement_along_one_axis_at_0_K_Å": {"Ba": 0.047, "Au": 0.041, "Si": 0.05, "S": 0.054}, "rms_displacement_by_axis_at_298_K_Å": {"Ba": {"a": 0.155, "b": 0.151, "c": 0.118}, "Au": {"a": 0.117, "b": 0.155, "c": 0.125}, "Si": {"a": 0.095, "b": 0.108, "c": 0.125}, "S": {"a": 0.117, "b": 0.123, "c": 0.138}}}, "structure": {"cell": {"a": 6.27, "b": 7.654, "c": 7.998}, "sites": [["Ba", "2a", 0, 0, 0], ["Au", "4j", 0, 0.5, 0.1807], ["Si", "2c", 0, 0, 0.5], ["S", "8k", 0.1894, 0.1667, 0.6567]], "relaxed_in": "r²SCAN+rVV10", "starting_structure": "a calculated one, made by putting other elements into a structure from the Materials Project or the Crystallography Open Database and relaxing it with the learned potential PET-OMat"}, "ground_state": {"method": "r²SCAN+rVV10", "program": "dft", "energy_above_hull_meV_per_atom": 29, "magnetic_order": "none"}, "notes_on_the_results": {"notes": ["For the interpolation, each force constant, apart from the dipoles' part, which is summed by Ewald's method, is shared among its pair's periodic images, with weights that fall as the seventh power of their distance, and the shares are then adjusted to meet Born and Huang's conditions of rotational invariance and zero stress. That leaves the modes at the superlattice's own wavevectors as they were calculated.", "The zone's boundary is listed only where a wave doubles the cell. The softest mode there has 51% of its kinetic energy on Au, 29% on S and 15% on Ba. S moves furthest.", "The dispersion's lines are in the reciprocal axes of the conventional cell, and run from Γ up to the wave that doubles the primitive cell. A point with * is interpolated, which is least sure for the lowest branches, and can make a real mode imaginary, or an imaginary one real. At ζ = 0 the longitudinal modes have their shift for that direction."]}, "run_times": {"this_property": ["r²SCAN+rVV10 single point, 15 runs (8 atoms, 128 k-points): 17 to 31 s each on 4 vCPUs (AMD EPYC), summing to 5.3 min.", "r²SCAN+rVV10 single point, 43 runs (16 atoms, 64 k-points): 10 to 17 s each on 16 vCPUs (AMD EPYC), summing to 9.6 min.", "r²SCAN DFPT permittivity and Born charges with their ground state (8 atoms, 96 k-points, further k-points of its own for the field's response): 19 s on 16 vCPUs (AMD EPYC).", "phonopy, phonon spectrum and thermal properties from given force constants (8 atoms): 2 s on 4 vCPUs (AMD EPYC).", "phonopy, phonon spectrum and thermal properties from given force constants (8 atoms): 12 s on 1 vCPU (Intel Xeon).", "phonopy, phonon density of states from given force constants (8 atoms): 4 s on 1 vCPU (Intel Xeon).", "phonopy, phonon dispersion from given force constants (8 atoms): 1 s on 1 vCPU (Intel Xeon).", "Together these used 3.0 vCPU-hours."]}}